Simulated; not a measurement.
{"material": "amorphous Zr₀.₇Sr₀.₃O₁.₂₄N₀.₃₁ on GaN", "family": "amorphous insulators on GaN and silicon carbide", "design": {"channel": "GaN", "host": "Zr", "guest": "Sr", "share": 0.3, "nitrogen": 0.2}, "what": "one periodic stack of amorphous Zr₀.₇Sr₀.₃O₁.₂₄N₀.₃₁ and GaN(0001), with two interfaces", "formula": "Ga120Sr12Zr28H18N134O56", "method": "Quenched from the melt with the learned potential PET-MAD, and partly relaxed in r²SCAN with the channel's inner planes held. The barriers use this stack's line-up, HSE06 edges for the channel, and dielectric-dependent PBE0 edges for the vibrating glass. The channel is two mirrored halves, whose backs are capped with hydrogen and face each other across a gap.", "check_against_measurements": {"summary": "Barriers for holes were compared with 18 photoemission values from three groups, mostly of simple oxides on GaN. A change of insulator within one group's values was 0.63 eV off, against 1.03 eV for predicting no change, but among the metal oxides alone it was hardly better than predicting no change. Barriers for electrons failed the same check (1.6 eV off, no better than no change), and oxynitrides, the interface's own dipole and the other properties are unchecked.", "properties": {"barrier for holes": {"bar": "missed, with an error in a change of 0.63 eV, where 0.5 was allowed and predicting no change gives 1.03", "least_change_taken_as_resolved": "0.65 eV"}}, "failed": {"barrier for electrons": "an error in a change of 1.63 eV, against a bar of 0.50 and 1.60 for predicting no change"}}, "caveats": ["The hybrid's gaps of these glasses can miss those of real films by about 2 eV either way. Silica's is 9.9 eV against a measured 8.9 (Afanas'ev and Stesmans, 2000), and MgO's barriers on GaN are 2.3 eV for holes and 0.1 for electrons, against a measured 1.2 and 2.8 (Supardan and colleagues, 2019)."], "caution": "Some of these results are doubtful; see the notes after them.", "against_photoemission": "This very pair wasn't compared. In the check's ZrO₂ on GaN, the insulator's conduction edge over the channel's valence edge is 0.32 eV below one group's measured value, and the barrier for holes is 0.75 eV above one group's measured value. Nitrogen moves the valence edge, and this design may miss by another amount.", "quench_ps": 13.8, "barriers_ev": {"electrons": 0.883, "holes": 0.407}, "r2scan_gap_at_one_k_point_ev": 1.395, "largest_force_left_ev_angstrom": 0.119, "structure_from_learned_potential": {"lattice_angstrom": [[9.567, 5.524, 0.0], [-9.567, 5.524, 0.0], [0.0, 0.0, 47.943]], "sites_fractional": [["Ga", 0.0065, 0.5049, 0.5855], ["Ga", 0.1774, 0.8327, 0.5831], ["Ga", 1.0, 0.0042, 0.5838], ["Ga", 0.1755, 0.3355, 0.5851], ["Ga", 0.3402, 0.6677, 0.5853], ["Ga", 0.3199, 0.1497, 0.5872], ["Ga", 0.5073, 0.5024, 0.5865], ["Ga", 0.6702, 0.8361, 0.5853], ["Ga", 0.5015, 0.0005, 0.5854], ["Ga", 0.6664, 0.3334, 0.5866], ["Ga", 0.8458, 0.6786, 0.5866], ["Ga", 0.8339, 0.1669, 0.5844], ["N", 0.1725, 0.6629, 0.5707], ["N", 0.3393, 0.0013, 0.5705], ["N", 0.1671, 0.1677, 0.5712], ["N", 0.3414, 0.5022, 0.5722], ["N", 0.5034, 0.8345, 0.572], ["N", 0.4943, 0.3273, 0.5746], ["N", 0.6739, 0.6694, 0.5728], ["N", 0.8325, 0.0012, 0.5711], ["N", 0.6695, 0.17, 0.5718], ["N", 0.8363, 0.5037, 0.5737], ["N", 0.01, 0.8403, 0.5712], ["N", 0.0041, 0.3352, 0.5729], ["Ga", 0.1674, 0.6657, 0.5305], ["Ga", 0.3345, 0.001, 0.5306], ["Ga", 0.1672, 0.1668, 0.5309], ["Ga", 0.3346, 0.5005, 0.5313], ["Ga", 0.5002, 0.8336, 0.5312], ["Ga", 0.4986, 0.3319, 0.5324], ["Ga", 0.6678, 0.6669, 0.5316], ["Ga", 0.833, 0.0, 0.5306], ["Ga", 0.6668, 0.1672, 0.5313], ["Ga", 0.8336, 0.5005, 0.532], ["Ga", 0.0011, 0.834, 0.5309], ["Ga", 0.0007, 0.3337, 0.5315], ["N", 0.0, 0.5, 0.5177], ["N", 0.1667, 0.8333, 0.5177], ["N", 0.0, 0.0, 0.5177], ["N", 0.1667, 0.3333, 0.5177], ["N", 0.3333, 0.6667, 0.5177], ["N", 0.3333, 0.1667, 0.5177], ["N", 0.5, 0.5, 0.5177], ["N", 0.6667, 0.8333, 0.5177], ["N", 0.5, 0.0, 0.5177], ["N", 0.6667, 0.3333, 0.5177], ["N", 0.8333, 0.6667, 0.5177], ["N", 0.8333, 0.1667, 0.5177], ["Ga", 0.0, 0.5, 0.4769], ["Ga", 0.1667, 0.8333, 0.4769], ["Ga", 0.0, 0.0, 0.4769], ["Ga", 0.1667, 0.3333, 0.4769], ["Ga", 0.3333, 0.6667, 0.4769], ["Ga", 0.3333, 0.1667, 0.4769], ["Ga", 0.5, 0.5, 0.4769], ["Ga", 0.6667, 0.8333, 0.4769], ["Ga", 0.5, 0.0, 0.4769], ["Ga", 0.6667, 0.3333, 0.4769], ["Ga", 0.8333, 0.6667, 0.4769], ["Ga", 0.8333, 0.1667, 0.4769], ["N", 0.1667, 0.6667, 0.4635], ["N", 0.3333, 1.0, 0.4635], ["N", 0.1667, 0.1667, 0.4635], ["N", 0.3333, 0.5, 0.4635], ["N", 0.5, 0.8333, 0.4635], ["N", 0.5, 0.3333, 0.4635], ["N", 0.6667, 0.6667, 0.4635], ["N", 0.8333, 1.0, 0.4635], ["N", 0.6667, 0.1667, 0.4635], ["N", 0.8333, 0.5, 0.4635], ["N", 0.0, 0.8333, 0.4635], ["N", 1.0, 0.3333, 0.4635], ["Ga", 0.1667, 0.6667, 0.4227], ["Ga", 0.3333, 1.0, 0.4227], ["Ga", 0.1667, 0.1667, 0.4227], ["Ga", 0.3333, 0.5, 0.4227], ["Ga", 0.5, 0.8333, 0.4227], ["Ga", 0.5, 0.3333, 0.4227], ["Ga", 0.6667, 0.6667, 0.4227], ["Ga", 0.8333, 1.0, 0.4227], ["Ga", 0.6667, 0.1667, 0.4227], ["Ga", 0.8333, 0.5, 0.4227], ["Ga", 0.0, 0.8333, 0.4227], ["Ga", 1.0, 0.3333, 0.4227], ["N", 0.0, 0.5, 0.4094], ["N", 0.1667, 0.8333, 0.4094], ["N", 0.0, 0.0, 0.4094], ["N", 0.1667, 0.3333, 0.4094], ["N", 0.3333, 0.6667, 0.4094], ["N", 0.3333, 0.1667, 0.4094], ["N", 0.5, 0.5, 0.4094], ["N", 0.6667, 0.8333, 0.4094], ["N", 0.5, 0.0, 0.4094], ["N", 0.6667, 0.3333, 0.4094], ["N", 0.8333, 0.6667, 0.4094], ["N", 0.8333, 0.1667, 0.4094], ["Ga", 0.0, 0.5, 0.3685], ["Ga", 0.1667, 0.8333, 0.3685], ["Ga", 0.0, 0.0, 0.3685], ["Ga", 0.1667, 0.3333, 0.3685], ["Ga", 0.3333, 0.6667, 0.3685], ["Ga", 0.3333, 0.1667, 0.3685], ["Ga", 0.5, 0.5, 0.3685], ["Ga", 0.6667, 0.8333, 0.3685], ["Ga", 0.5, 0.0, 0.3685], ["Ga", 0.6667, 0.3333, 0.3685], ["Ga", 0.8333, 0.6667, 0.3685], ["Ga", 0.8333, 0.1667, 0.3685], ["N", 0.1667, 0.6667, 0.3552], ["N", 0.3333, 1.0, 0.3552], ["N", 0.1667, 0.1667, 0.3552], ["N", 0.3333, 0.5, 0.3552], ["N", 0.5, 0.8333, 0.3552], ["N", 0.5, 0.3333, 0.3552], ["N", 0.6667, 0.6667, 0.3552], ["N", 0.8333, 1.0, 0.3552], ["N", 0.6667, 0.1667, 0.3552], ["N", 0.8333, 0.5, 0.3552], ["N", 0.0, 0.8333, 0.3552], ["N", 1.0, 0.3333, 0.3552], ["H", 0.3333, 1.0, 0.3339], ["H", 0.1667, 0.1667, 0.3339], ["H", 0.3333, 0.5, 0.3339], ["H", 0.5, 0.8333, 0.3339], ["H", 0.6667, 0.6667, 0.3339], ["H", 0.6667, 0.1667, 0.3339], ["H", 0.8333, 0.5, 0.3339], ["H", 0.0, 0.8333, 0.3339], ["H", 1.0, 0.3333, 0.3339], ["Ga", 0.9989, 0.5003, 0.0008], ["Ga", 0.1691, 0.8354, 0.0003], ["Ga", 0.0014, 0.9996, 0.0004], ["Ga", 0.1636, 0.3334, 0.9998], ["Ga", 0.3338, 0.6659, 0.0004], ["Ga", 0.3402, 0.176, 0.0108], ["Ga", 0.5073, 0.5103, 0.9999], ["Ga", 0.6689, 0.8418, 0.9971], ["Ga", 0.5003, 0.9992, 0.9999], ["Ga", 0.6598, 0.3276, 0.0003], ["Ga", 0.8285, 0.6647, 0.9991], ["Ga", 0.8325, 0.1713, 0.9982], ["N", 0.1679, 0.6694, 0.0135], ["N", 0.3342, 0.0032, 0.0136], ["N", 0.1675, 0.1685, 0.014], ["N", 0.3334, 0.498, 0.0133], ["N", 0.5, 0.8336, 0.0131], ["N", 0.5041, 0.3441, 0.0158], ["N", 0.6703, 0.6761, 0.0136], ["N", 0.8374, 0.006, 0.0127], ["N", 0.6652, 0.1644, 0.0141], ["N", 0.8283, 0.4968, 0.013], ["N", 0.0002, 0.832, 0.0129], ["N", 0.9995, 0.3347, 0.0133], ["Ga", 0.167, 0.6665, 0.0542], ["Ga", 0.3336, 0.9974, 0.0553], ["Ga", 0.1636, 0.1669, 0.0554], ["Ga", 0.3336, 0.4996, 0.0539], ["Ga", 0.5009, 0.8329, 0.0537], ["Ga", 0.504, 0.3381, 0.0561], ["Ga", 0.6677, 0.669, 0.0538], ["Ga", 0.8326, 0.0005, 0.0534], ["Ga", 0.6672, 0.1663, 0.0542], ["Ga", 0.8328, 0.5, 0.0538], ["Ga", 0.9994, 0.8326, 0.0538], ["Ga", 0.9991, 0.3329, 0.054], ["N", 0.0, 0.5, 0.0675], ["N", 0.1667, 0.8333, 0.0675], ["N", 0.0, 0.0, 0.0675], ["N", 0.1667, 0.3333, 0.0675], ["N", 0.3333, 0.6667, 0.0675], ["N", 0.3333, 0.1667, 0.0675], ["N", 0.5, 0.5, 0.0675], ["N", 0.6667, 0.8333, 0.0675], ["N", 0.5, 0.0, 0.0675], ["N", 0.6667, 0.3333, 0.0675], ["N", 0.8333, 0.6667, 0.0675], ["N", 0.8333, 0.1667, 0.0675], ["Ga", 0.0, 0.5, 0.1083], ["Ga", 0.1667, 0.8333, 0.1083], ["Ga", 0.0, 0.0, 0.1083], ["Ga", 0.1667, 0.3333, 0.1083], ["Ga", 0.3333, 0.6667, 0.1083], ["Ga", 0.3333, 0.1667, 0.1083], ["Ga", 0.5, 0.5, 0.1083], ["Ga", 0.6667, 0.8333, 0.1083], ["Ga", 0.5, 0.0, 0.1083], ["Ga", 0.6667, 0.3333, 0.1083], ["Ga", 0.8333, 0.6667, 0.1083], ["Ga", 0.8333, 0.1667, 0.1083], ["N", 0.1667, 0.6667, 0.1217], ["N", 0.3333, 1.0, 0.1217], ["N", 0.1667, 0.1667, 0.1217], ["N", 0.3333, 0.5, 0.1217], ["N", 0.5, 0.8333, 0.1217], ["N", 0.5, 0.3333, 0.1217], ["N", 0.6667, 0.6667, 0.1217], ["N", 0.8333, 1.0, 0.1217], ["N", 0.6667, 0.1667, 0.1217], ["N", 0.8333, 0.5, 0.1217], ["N", 0.0, 0.8333, 0.1217], ["N", 1.0, 0.3333, 0.1217], ["Ga", 0.1667, 0.6667, 0.1625], ["Ga", 0.3333, 1.0, 0.1625], ["Ga", 0.1667, 0.1667, 0.1625], ["Ga", 0.3333, 0.5, 0.1625], ["Ga", 0.5, 0.8333, 0.1625], ["Ga", 0.5, 0.3333, 0.1625], ["Ga", 0.6667, 0.6667, 0.1625], ["Ga", 0.8333, 1.0, 0.1625], ["Ga", 0.6667, 0.1667, 0.1625], ["Ga", 0.8333, 0.5, 0.1625], ["Ga", 0.0, 0.8333, 0.1625], ["Ga", 1.0, 0.3333, 0.1625], ["N", 0.0, 0.5, 0.1759], ["N", 0.1667, 0.8333, 0.1759], ["N", 0.0, 0.0, 0.1759], ["N", 0.1667, 0.3333, 0.1759], ["N", 0.3333, 0.6667, 0.1759], ["N", 0.3333, 0.1667, 0.1759], ["N", 0.5, 0.5, 0.1759], ["N", 0.6667, 0.8333, 0.1759], ["N", 0.5, 0.0, 0.1759], ["N", 0.6667, 0.3333, 0.1759], ["N", 0.8333, 0.6667, 0.1759], ["N", 0.8333, 0.1667, 0.1759], ["Ga", 0.0, 0.5, 0.2167], ["Ga", 0.1667, 0.8333, 0.2167], ["Ga", 0.0, 0.0, 0.2167], ["Ga", 0.1667, 0.3333, 0.2167], ["Ga", 0.3333, 0.6667, 0.2167], ["Ga", 0.3333, 0.1667, 0.2167], ["Ga", 0.5, 0.5, 0.2167], ["Ga", 0.6667, 0.8333, 0.2167], ["Ga", 0.5, 0.0, 0.2167], ["Ga", 0.6667, 0.3333, 0.2167], ["Ga", 0.8333, 0.6667, 0.2167], ["Ga", 0.8333, 0.1667, 0.2167], ["N", 0.1667, 0.6667, 0.23], ["N", 0.3333, 1.0, 0.23], ["N", 0.1667, 0.1667, 0.23], ["N", 0.3333, 0.5, 0.23], ["N", 0.5, 0.8333, 0.23], ["N", 0.5, 0.3333, 0.23], ["N", 0.6667, 0.6667, 0.23], ["N", 0.8333, 1.0, 0.23], ["N", 0.6667, 0.1667, 0.23], ["N", 0.8333, 0.5, 0.23], ["N", 0.0, 0.8333, 0.23], ["N", 1.0, 0.3333, 0.23], ["H", 0.3333, 1.0, 0.2513], ["H", 0.1667, 0.1667, 0.2513], ["H", 0.3333, 0.5, 0.2513], ["H", 0.5, 0.8333, 0.2513], ["H", 0.6667, 0.6667, 0.2513], ["H", 0.6667, 0.1667, 0.2513], ["H", 0.8333, 0.5, 0.2513], ["H", 0.0, 0.8333, 0.2513], ["H", 1.0, 0.3333, 0.2513], ["O", 0.771, 0.378, 0.8489], ["N", 0.0841, 0.6139, 0.753], ["Zr", 0.0235, 0.3263, 0.6434], ["O", 0.7028, 0.3231, 0.9107], ["Zr", 0.617, 0.3763, 0.8177], ["N", 0.8608, 0.321, 0.7383], ["O", 0.3883, 0.3134, 0.9224], ["O", 0.5329, 0.1916, 0.6772], ["O", 0.7799, 0.4055, 0.7895], ["O", 0.6511, 0.5699, 0.905], ["Zr", 0.9158, 0.5956, 0.771], ["Zr", 0.4317, 0.1139, 0.7125], ["O", 0.8499, 0.9028, 0.7895], ["N", 0.9901, 0.1725, 0.6723], ["Zr", 0.5126, 0.5916, 0.815], ["O", 0.5375, 0.1783, 0.7999], ["O", 0.9515, 0.8672, 0.8498], ["Zr", 0.2974, 0.5319, 0.6973], ["N", 0.7025, 0.0424, 0.6756], ["Zr", 0.0816, 0.4188, 0.7506], ["O", 0.1609, 0.3258, 0.961], ["O", 0.8252, 0.6765, 0.7451], ["Sr", 0.0724, 0.7935, 0.7165], ["O", 0.6131, 0.7698, 0.7391], ["O", 0.0893, 0.2905, 0.7195], ["O", 0.5281, 0.5229, 0.6257], ["Sr", 0.5449, 0.5144, 0.7388], ["O", 0.5312, 0.7877, 0.8091], ["N", 0.0976, 0.3536, 0.7881], ["Sr", 0.2646, 0.088, 0.9456], ["O", 0.6887, 0.7911, 0.677], ["Sr", 0.4287, 0.4332, 0.8771], ["Zr", 0.0093, 0.9184, 0.8117], ["O", 0.9919, 0.7359, 0.801], ["Sr", 0.3536, 0.7686, 0.7561], ["O", 0.1791, 0.8456, 0.9604], ["O", 0.9317, 0.1611, 0.9062], ["Zr", 0.3363, 0.478, 0.9439], ["Zr", 0.885, 0.0441, 0.9405], ["O", 0.3044, 0.5379, 0.7392], ["Zr", 0.6396, 0.15, 0.9414], ["O", 0.0315, 0.5128, 0.6251], ["Zr", 0.6531, 0.1585, 0.6471], ["O", 0.5754, 0.0452, 0.7292], ["O", 0.4792, 0.9861, 0.9617], ["Zr", 0.5261, 0.674, 0.6478], ["O", 0.9939, 0.9346, 0.6761], ["O", 0.8365, 0.1658, 0.6241], ["O", 0.6718, 0.8375, 0.6245], ["Sr", 0.8907, 0.2807, 0.8189], ["O", 0.5198, 0.0145, 0.6231], ["O", 0.4424, 0.4977, 0.6823], ["O", 0.254, 0.0894, 0.6238], ["Zr", 0.0748, 0.1028, 0.7043], ["Zr", 0.711, 0.721, 0.9369], ["Sr", 0.3959, 0.2929, 0.6505], ["O", 0.6318, 0.5566, 0.8412], ["O", 0.3679, 0.9168, 0.7955], ["Zr", 0.3496, 0.0744, 0.7782], ["N", 0.5289, 0.5278, 0.9604], ["O", 0.1844, 0.3357, 0.6236], ["O", 0.8316, 0.0182, 0.7215], ["Zr", 0.0083, 0.6785, 0.9442], ["O", 0.3638, 0.6665, 0.625], ["O", 0.6608, 0.0762, 0.8477], ["Zr", 0.862, 0.2083, 0.7007], ["N", 0.8265, 0.6573, 0.9592], ["Zr", 0.8247, 0.8705, 0.749], ["O", 0.3301, 0.6413, 0.9625], ["Zr", 0.2074, 0.6857, 0.6474], ["O", 0.028, 0.966, 0.7367], ["O", 0.3277, 0.552, 0.9076], ["O", 0.8475, 0.3251, 0.6699], ["Zr", 0.8379, 0.9749, 0.6533], ["Sr", 0.8507, 0.6321, 0.8703], ["Zr", 0.1919, 0.2769, 0.8108], ["O", 0.8948, 0.7204, 0.6241], ["O", 0.6655, 0.3298, 0.6254], ["Sr", 0.9981, 0.3885, 0.9215], ["O", 0.006, 0.5187, 0.9624], ["Sr", 0.8387, 0.5267, 0.6521], ["O", 0.3331, 0.4554, 0.8332], ["Zr", 0.5608, 0.9808, 0.8117], ["O", 0.0337, 0.025, 0.9621], ["N", 0.5843, 0.2743, 0.9642], ["Zr", 0.6252, 0.2121, 0.8734], ["Zr", 0.6848, 0.2135, 0.7583], ["O", 0.0801, 0.7362, 0.67], ["O", 0.297, 0.9605, 0.7408], ["O", 0.0187, 0.6324, 0.906], ["Zr", 0.6053, 0.8817, 0.7029], ["O", 0.5387, 0.0496, 0.9043], ["N", 0.2004, 0.817, 0.6211], ["Zr", 0.589, 0.4087, 0.9347], ["O", 0.4962, 0.2591, 0.8551], ["O", 0.0302, 0.1681, 0.8348], ["Sr", 0.8586, 0.0043, 0.8685], ["O", 0.7173, 0.0934, 0.7864], ["O", 0.5081, 0.2417, 0.7453], ["Sr", 0.3921, 0.8048, 0.9263], ["O", 0.973, 0.9922, 0.6222], ["N", 0.4029, 0.739, 0.6856], ["O", 0.8451, 0.8785, 0.9123], ["N", 0.2042, 0.0944, 0.7988], ["O", 0.1391, 0.4893, 0.672], ["N", 0.8239, 0.1829, 0.9587], ["Zr", 0.0806, 0.8911, 0.6388], ["N", 0.5215, 0.4536, 0.7904], ["O", 0.2778, 0.1533, 0.6995], ["N", 0.6911, 0.8703, 0.958]]}, "structure_after_r2scan": {"lattice_angstrom": [[9.567, 5.524, 0.0], [-9.567, 5.524, 0.0], [0.0, 0.0, 47.943]], "sites_fractional": [["Ga", 0.0023, 0.5021, 0.5855], ["Ga", 0.1743, 0.8307, 0.5832], ["Ga", 0.9968, 0.0022, 0.5838], ["Ga", 0.1705, 0.3331, 0.5849], ["Ga", 0.3359, 0.6651, 0.585], ["Ga", 0.3165, 0.1471, 0.5869], ["Ga", 0.5031, 0.4992, 0.5864], ["Ga", 0.6663, 0.8327, 0.5848], ["Ga", 0.4991, 0.9985, 0.5846], ["Ga", 0.6641, 0.3313, 0.5859], ["Ga", 0.8421, 0.6756, 0.5862], ["Ga", 0.8299, 0.1638, 0.5844], ["N", 0.1691, 0.6607, 0.5707], ["N", 0.3362, 0.999, 0.5703], ["N", 0.1639, 0.166, 0.5711], ["N", 0.3375, 0.4997, 0.5721], ["N", 0.5, 0.8317, 0.5716], ["N", 0.4915, 0.325, 0.5743], ["N", 0.6702, 0.6663, 0.5726], ["N", 0.8292, 0.9987, 0.5709], ["N", 0.667, 0.1678, 0.5713], ["N", 0.8337, 0.5021, 0.5732], ["N", 0.0068, 0.8386, 0.5712], ["N", 0.0001, 0.3328, 0.5727], ["Ga", 0.1671, 0.6656, 0.5306], ["Ga", 0.3341, 0.0007, 0.5306], ["Ga", 0.1668, 0.1667, 0.531], ["Ga", 0.3342, 0.5002, 0.5314], ["Ga", 0.4999, 0.8333, 0.5311], ["Ga", 0.4981, 0.3316, 0.5324], ["Ga", 0.6674, 0.6666, 0.5316], ["Ga", 0.8327, 0.9999, 0.5307], ["Ga", 0.6667, 0.167, 0.5311], ["Ga", 0.8335, 0.5005, 0.5319], ["Ga", 0.0009, 0.834, 0.531], ["Ga", 0.0003, 0.3335, 0.5316], ["N", 0.0, 0.5, 0.5177], ["N", 0.1667, 0.8333, 0.5177], ["N", 0.0, 0.0, 0.5177], ["N", 0.1667, 0.3333, 0.5177], ["N", 0.3333, 0.6667, 0.5177], ["N", 0.3333, 0.1667, 0.5177], ["N", 0.5, 0.5, 0.5177], ["N", 0.6667, 0.8333, 0.5177], ["N", 0.5, 0.0, 0.5177], ["N", 0.6667, 0.3333, 0.5177], ["N", 0.8333, 0.6667, 0.5177], ["N", 0.8333, 0.1667, 0.5177], ["Ga", 0.0, 0.5, 0.4769], ["Ga", 0.1667, 0.8333, 0.4769], ["Ga", 0.0, 0.0, 0.4769], ["Ga", 0.1667, 0.3333, 0.4769], ["Ga", 0.3333, 0.6667, 0.4769], ["Ga", 0.3333, 0.1667, 0.4769], ["Ga", 0.5, 0.5, 0.4769], ["Ga", 0.6667, 0.8333, 0.4769], ["Ga", 0.5, 0.0, 0.4769], ["Ga", 0.6667, 0.3333, 0.4769], ["Ga", 0.8333, 0.6667, 0.4769], ["Ga", 0.8333, 0.1667, 0.4769], ["N", 0.1667, 0.6667, 0.4635], ["N", 0.3333, 1.0, 0.4635], ["N", 0.1667, 0.1667, 0.4635], ["N", 0.3333, 0.5, 0.4635], ["N", 0.5, 0.8333, 0.4635], ["N", 0.5, 0.3333, 0.4635], ["N", 0.6667, 0.6667, 0.4635], ["N", 0.8333, 1.0, 0.4635], ["N", 0.6667, 0.1667, 0.4635], ["N", 0.8333, 0.5, 0.4635], ["N", 0.0, 0.8333, 0.4635], ["N", 1.0, 0.3333, 0.4635], ["Ga", 0.1667, 0.6667, 0.4227], ["Ga", 0.3333, 1.0, 0.4227], ["Ga", 0.1667, 0.1667, 0.4227], ["Ga", 0.3333, 0.5, 0.4227], ["Ga", 0.5, 0.8333, 0.4227], ["Ga", 0.5, 0.3333, 0.4227], ["Ga", 0.6667, 0.6667, 0.4227], ["Ga", 0.8333, 1.0, 0.4227], ["Ga", 0.6667, 0.1667, 0.4227], ["Ga", 0.8333, 0.5, 0.4227], ["Ga", 0.0, 0.8333, 0.4227], ["Ga", 1.0, 0.3333, 0.4227], ["N", 0.0, 0.5, 0.4094], ["N", 0.1667, 0.8333, 0.4094], ["N", 0.0, 0.0, 0.4094], ["N", 0.1667, 0.3333, 0.4094], ["N", 0.3333, 0.6667, 0.4094], ["N", 0.3333, 0.1667, 0.4094], ["N", 0.5, 0.5, 0.4094], ["N", 0.6667, 0.8333, 0.4094], ["N", 0.5, 0.0, 0.4094], ["N", 0.6667, 0.3333, 0.4094], ["N", 0.8333, 0.6667, 0.4094], ["N", 0.8333, 0.1667, 0.4094], ["Ga", 0.0, 0.5, 0.3685], ["Ga", 0.1667, 0.8333, 0.3685], ["Ga", 0.0, 0.0, 0.3685], ["Ga", 0.1667, 0.3333, 0.3685], ["Ga", 0.3333, 0.6667, 0.3685], ["Ga", 0.3333, 0.1667, 0.3685], ["Ga", 0.5, 0.5, 0.3685], ["Ga", 0.6667, 0.8333, 0.3685], ["Ga", 0.5, 0.0, 0.3685], ["Ga", 0.6667, 0.3333, 0.3685], ["Ga", 0.8333, 0.6667, 0.3685], ["Ga", 0.8333, 0.1667, 0.3685], ["N", 0.1667, 0.6667, 0.3552], ["N", 0.3333, 1.0, 0.3552], ["N", 0.1667, 0.1667, 0.3552], ["N", 0.3333, 0.5, 0.3552], ["N", 0.5, 0.8333, 0.3552], ["N", 0.5, 0.3333, 0.3552], ["N", 0.6667, 0.6667, 0.3552], ["N", 0.8333, 1.0, 0.3552], ["N", 0.6667, 0.1667, 0.3552], ["N", 0.8333, 0.5, 0.3552], ["N", 0.0, 0.8333, 0.3552], ["N", 1.0, 0.3333, 0.3552], ["H", 0.3333, 1.0, 0.3339], ["H", 0.1667, 0.1667, 0.3339], ["H", 0.3333, 0.5, 0.3339], ["H", 0.5, 0.8333, 0.3339], ["H", 0.6667, 0.6667, 0.3339], ["H", 0.6667, 0.1667, 0.3339], ["H", 0.8333, 0.5, 0.3339], ["H", 0.0, 0.8333, 0.3339], ["H", 1.0, 0.3333, 0.3339], ["Ga", 0.998, 0.4988, 0.0003], ["Ga", 0.1678, 0.8353, 0.9995], ["Ga", 0.997, 0.9973, 0.0005], ["Ga", 0.1628, 0.3305, 0.9997], ["Ga", 0.3316, 0.6643, 0.0001], ["Ga", 0.3408, 0.1748, 0.0101], ["Ga", 0.5063, 0.509, 0.9992], ["Ga", 0.6658, 0.8399, 0.9963], ["Ga", 0.4988, 0.9974, 0.0001], ["Ga", 0.6576, 0.3262, 0.9998], ["Ga", 0.8282, 0.6632, 0.9988], ["Ga", 0.8308, 0.1711, 0.9981], ["N", 0.1662, 0.6688, 0.0131], ["N", 0.3328, 0.0014, 0.0136], ["N", 0.1665, 0.1654, 0.0137], ["N", 0.3321, 0.4967, 0.0131], ["N", 0.498, 0.8313, 0.0131], ["N", 0.5034, 0.3439, 0.0157], ["N", 0.6696, 0.6749, 0.0131], ["N", 0.8339, 0.0042, 0.0126], ["N", 0.6635, 0.1638, 0.0141], ["N", 0.828, 0.4952, 0.0127], ["N", 0.9992, 0.8311, 0.0128], ["N", 0.9998, 0.3339, 0.0131], ["Ga", 0.1668, 0.6665, 0.0539], ["Ga", 0.3334, 0.9972, 0.0551], ["Ga", 0.1638, 0.1667, 0.0551], ["Ga", 0.3336, 0.4996, 0.0537], ["Ga", 0.5007, 0.8326, 0.0536], ["Ga", 0.5039, 0.3382, 0.0558], ["Ga", 0.6676, 0.6689, 0.0535], ["Ga", 0.8319, 0.0002, 0.0533], ["Ga", 0.667, 0.1663, 0.0541], ["Ga", 0.8326, 0.4997, 0.0536], ["Ga", 0.9992, 0.8323, 0.0537], ["Ga", 0.9991, 0.333, 0.0538], ["N", 0.0, 0.5, 0.0675], ["N", 0.1667, 0.8333, 0.0675], ["N", 0.0, 0.0, 0.0675], ["N", 0.1667, 0.3333, 0.0675], ["N", 0.3333, 0.6667, 0.0675], ["N", 0.3333, 0.1667, 0.0675], ["N", 0.5, 0.5, 0.0675], ["N", 0.6667, 0.8333, 0.0675], ["N", 0.5, 0.0, 0.0675], ["N", 0.6667, 0.3333, 0.0675], ["N", 0.8333, 0.6667, 0.0675], ["N", 0.8333, 0.1667, 0.0675], ["Ga", 0.0, 0.5, 0.1083], ["Ga", 0.1667, 0.8333, 0.1083], ["Ga", 0.0, 0.0, 0.1083], ["Ga", 0.1667, 0.3333, 0.1083], ["Ga", 0.3333, 0.6667, 0.1083], ["Ga", 0.3333, 0.1667, 0.1083], ["Ga", 0.5, 0.5, 0.1083], ["Ga", 0.6667, 0.8333, 0.1083], ["Ga", 0.5, 0.0, 0.1083], ["Ga", 0.6667, 0.3333, 0.1083], ["Ga", 0.8333, 0.6667, 0.1083], ["Ga", 0.8333, 0.1667, 0.1083], ["N", 0.1667, 0.6667, 0.1217], ["N", 0.3333, 1.0, 0.1217], ["N", 0.1667, 0.1667, 0.1217], ["N", 0.3333, 0.5, 0.1217], ["N", 0.5, 0.8333, 0.1217], ["N", 0.5, 0.3333, 0.1217], ["N", 0.6667, 0.6667, 0.1217], ["N", 0.8333, 1.0, 0.1217], ["N", 0.6667, 0.1667, 0.1217], ["N", 0.8333, 0.5, 0.1217], ["N", 0.0, 0.8333, 0.1217], ["N", 1.0, 0.3333, 0.1217], ["Ga", 0.1667, 0.6667, 0.1625], ["Ga", 0.3333, 1.0, 0.1625], ["Ga", 0.1667, 0.1667, 0.1625], ["Ga", 0.3333, 0.5, 0.1625], ["Ga", 0.5, 0.8333, 0.1625], ["Ga", 0.5, 0.3333, 0.1625], ["Ga", 0.6667, 0.6667, 0.1625], ["Ga", 0.8333, 1.0, 0.1625], ["Ga", 0.6667, 0.1667, 0.1625], ["Ga", 0.8333, 0.5, 0.1625], ["Ga", 0.0, 0.8333, 0.1625], ["Ga", 1.0, 0.3333, 0.1625], ["N", 0.0, 0.5, 0.1759], ["N", 0.1667, 0.8333, 0.1759], ["N", 0.0, 0.0, 0.1759], ["N", 0.1667, 0.3333, 0.1759], ["N", 0.3333, 0.6667, 0.1759], ["N", 0.3333, 0.1667, 0.1759], ["N", 0.5, 0.5, 0.1759], ["N", 0.6667, 0.8333, 0.1759], ["N", 0.5, 0.0, 0.1759], ["N", 0.6667, 0.3333, 0.1759], ["N", 0.8333, 0.6667, 0.1759], ["N", 0.8333, 0.1667, 0.1759], ["Ga", 0.0, 0.5, 0.2167], ["Ga", 0.1667, 0.8333, 0.2167], ["Ga", 0.0, 0.0, 0.2167], ["Ga", 0.1667, 0.3333, 0.2167], ["Ga", 0.3333, 0.6667, 0.2167], ["Ga", 0.3333, 0.1667, 0.2167], ["Ga", 0.5, 0.5, 0.2167], ["Ga", 0.6667, 0.8333, 0.2167], ["Ga", 0.5, 0.0, 0.2167], ["Ga", 0.6667, 0.3333, 0.2167], ["Ga", 0.8333, 0.6667, 0.2167], ["Ga", 0.8333, 0.1667, 0.2167], ["N", 0.1667, 0.6667, 0.23], ["N", 0.3333, 1.0, 0.23], ["N", 0.1667, 0.1667, 0.23], ["N", 0.3333, 0.5, 0.23], ["N", 0.5, 0.8333, 0.23], ["N", 0.5, 0.3333, 0.23], ["N", 0.6667, 0.6667, 0.23], ["N", 0.8333, 1.0, 0.23], ["N", 0.6667, 0.1667, 0.23], ["N", 0.8333, 0.5, 0.23], ["N", 0.0, 0.8333, 0.23], ["N", 1.0, 0.3333, 0.23], ["H", 0.3333, 1.0, 0.2513], ["H", 0.1667, 0.1667, 0.2513], ["H", 0.3333, 0.5, 0.2513], ["H", 0.5, 0.8333, 0.2513], ["H", 0.6667, 0.6667, 0.2513], ["H", 0.6667, 0.1667, 0.2513], ["H", 0.8333, 0.5, 0.2513], ["H", 0.0, 0.8333, 0.2513], ["H", 1.0, 0.3333, 0.2513], ["O", 0.755, 0.3673, 0.8486], ["N", 0.0636, 0.6003, 0.752], ["Zr", 0.0112, 0.3197, 0.6436], ["O", 0.6941, 0.3184, 0.9103], ["Zr", 0.5994, 0.3646, 0.8176], ["N", 0.8398, 0.3092, 0.7382], ["O", 0.3799, 0.3077, 0.9215], ["O", 0.5122, 0.183, 0.6759], ["O", 0.7591, 0.39, 0.7894], ["O", 0.6412, 0.5647, 0.9048], ["Zr", 0.8925, 0.5786, 0.7697], ["Zr", 0.4134, 0.1042, 0.7114], ["O", 0.8247, 0.8869, 0.789], ["N", 0.976, 0.1649, 0.672], ["Zr", 0.4972, 0.581, 0.8148], ["O", 0.5131, 0.1674, 0.7995], ["O", 0.9268, 0.8513, 0.8489], ["Zr", 0.285, 0.5313, 0.6973], ["N", 0.6884, 0.0347, 0.6746], ["Zr", 0.0614, 0.4053, 0.7504], ["O", 0.1644, 0.3143, 0.961], ["O", 0.8033, 0.6608, 0.7433], ["Sr", 0.0545, 0.7818, 0.7165], ["O", 0.5918, 0.7573, 0.7379], ["O", 0.0656, 0.2761, 0.7195], ["O", 0.5149, 0.5148, 0.6255], ["Sr", 0.5248, 0.5023, 0.7384], ["O", 0.5055, 0.7734, 0.8083], ["N", 0.0734, 0.3377, 0.788], ["Sr", 0.2435, 0.0908, 0.9452], ["O", 0.6734, 0.7852, 0.6764], ["Sr", 0.4141, 0.4245, 0.8766], ["Zr", 0.9849, 0.9022, 0.8107], ["O", 0.9694, 0.7222, 0.7993], ["Sr", 0.3331, 0.7531, 0.757], ["O", 0.1755, 0.8479, 0.9597], ["O", 0.9021, 0.1498, 0.9054], ["Zr", 0.3313, 0.4762, 0.9438], ["Zr", 0.8683, 0.0351, 0.9401], ["O", 0.2843, 0.5249, 0.7392], ["Zr", 0.6349, 0.1482, 0.9414], ["O", 0.0221, 0.5071, 0.6247], ["Zr", 0.6395, 0.155, 0.647], ["O", 0.5641, 0.0424, 0.7272], ["O", 0.4815, 0.9829, 0.962], ["Zr", 0.5137, 0.6673, 0.6473], ["O", 0.977, 0.9267, 0.6758], ["O", 0.8278, 0.1597, 0.6238], ["O", 0.6608, 0.829, 0.6237], ["Sr", 0.8659, 0.2627, 0.818], ["O", 0.5127, 0.013, 0.6221], ["O", 0.428, 0.4952, 0.6817], ["O", 0.2435, 0.0833, 0.6227], ["Zr", 0.0536, 0.0899, 0.7049], ["Zr", 0.7086, 0.7141, 0.9367], ["Sr", 0.3622, 0.284, 0.6512], ["O", 0.6125, 0.5433, 0.8416], ["O", 0.344, 0.9044, 0.7949], ["Zr", 0.3268, 0.0611, 0.7774], ["N", 0.5246, 0.525, 0.9596], ["O", 0.1719, 0.3294, 0.6235], ["O", 0.8141, 0.0051, 0.7207], ["Zr", 0.0068, 0.6749, 0.9438], ["O", 0.3529, 0.6613, 0.6243], ["O", 0.6414, 0.0647, 0.8471], ["Zr", 0.8439, 0.1976, 0.7007], ["N", 0.8256, 0.6528, 0.959], ["Zr", 0.8028, 0.8558, 0.7484], ["O", 0.3234, 0.6373, 0.9623], ["Zr", 0.1987, 0.6822, 0.6476], ["O", 0.0073, 0.9503, 0.737], ["O", 0.3137, 0.5414, 0.9072], ["O", 0.8351, 0.3181, 0.67], ["Zr", 0.8251, 0.9687, 0.6526], ["Sr", 0.8357, 0.6199, 0.8698], ["Zr", 0.1676, 0.2616, 0.8111], ["O", 0.888, 0.7138, 0.6236], ["O", 0.6689, 0.3282, 0.6243], ["Sr", 0.9898, 0.3831, 0.9202], ["O", 0.0062, 0.5157, 0.9619], ["Sr", 0.8291, 0.5221, 0.6529], ["O", 0.3167, 0.4397, 0.8322], ["Zr", 0.5351, 0.9659, 0.8117], ["O", 0.0152, 0.0168, 0.962], ["N", 0.5769, 0.271, 0.964], ["Zr", 0.6129, 0.203, 0.8732], ["Zr", 0.6622, 0.2009, 0.7579], ["O", 0.0709, 0.734, 0.6697], ["O", 0.2809, 0.9485, 0.7396], ["O", 0.005, 0.6227, 0.9056], ["Zr", 0.5889, 0.8749, 0.7022], ["O", 0.5341, 0.0438, 0.9045], ["N", 0.1912, 0.8127, 0.6211], ["Zr", 0.5791, 0.4012, 0.934], ["O", 0.4801, 0.2463, 0.8555], ["O", 0.0063, 0.1553, 0.835], ["Sr", 0.8366, 0.9903, 0.8679], ["O", 0.688, 0.0748, 0.7856], ["O", 0.4876, 0.2309, 0.7444], ["Sr", 0.393, 0.8062, 0.9266], ["O", 0.9626, 0.9854, 0.6217], ["N", 0.3871, 0.7356, 0.6842], ["O", 0.8385, 0.8721, 0.9118], ["N", 0.1793, 0.0811, 0.7975], ["O", 0.1284, 0.484, 0.6716], ["N", 0.8193, 0.181, 0.9588], ["Zr", 0.0698, 0.8854, 0.6387], ["N", 0.5163, 0.4517, 0.7895], ["O", 0.2569, 0.142, 0.699], ["N", 0.6792, 0.8617, 0.9568]]}, "definitions": "The barrier for holes is the channel's valence edge less the insulator's, and that for electrons is the insulator's conduction edge less the channel's. By our own rule, the glass's valence edge passes over one filled level for every 20 anions, which in oxides usually puts it 0.2 to 0.7 eV under the highest, and with nitrogen can put it further. Its conduction edge passes over up to as many empty levels that are spread over fewer than ten atoms.", "notes_on_the_results": {"known_limit": "Against 12 measured cases on GaN and SiC, ten of this method's conduction edges were within about 0.8 eV, as often high as low. MgO's was about 3 eV too low, and that of an oxide of Al and Ti 1.5 eV too high. So a change in the barrier for electrons between insulators was no better than predicting none. "}, "run_times": ["r²SCAN and HSE06 on the channel's crystal (4 atoms): 11 s on 16 vCPUs (Intel Xeon).", "melt, quench and vibrations of the glass with PET-MAD, 6 runs (102 atoms): 1,899 to 3,246 s each on 4 vCPUs (AMD EPYC).", "r²SCAN relaxation of the glass in the DFT code, 6 runs (102 atoms): 180 to 456 s each on 16 vCPUs (AMD EPYC, Intel Xeon).", "levels of the glass in the DFT code, once with HSE06 and twice with dielectric-dependent PBE0, 6 runs (102 atoms): 220 to 467 s each on 16 vCPUs (AMD EPYC, Intel Xeon).", "melt and quench of the insulator on the channel with PET-MAD, 10 runs (278 atoms): 698 to 2,138 s each on 16 vCPUs (AMD EPYC, Intel Xeon).", "r²SCAN relaxation of the stack in the DFT code, 10 runs (368 atoms): 412 to 1,129 s each on 16 vCPUs (AMD EPYC, Intel Xeon)."]}